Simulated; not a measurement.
{"formula": "Fe2SeS", "space_group": "P4mm", "property": "lattice thermal conductivity", "of": {"temperature_K": 300}, "method": {"name": "the phonons' Boltzmann equation with three-phonon, four-phonon and isotope scattering but none by spins, and wave-like tunnelling between branches, on forces from r²SCAN+rVV10", "program": "The DFT code, phono3py 4.13 and FourPhonon 1.3, with our own scripts for the force constants", "known_error": "In our test of r²SCAN+rVV10 near 300 K on 14 crystals of layers or chains, and none of molecules, it was typically a factor of 1.4 from the measured value, and mostly too high. None of those was a metal or a magnet, or held hydrogen."}, "notes": ["Se and S are ordered here on sites with like surroundings, over which a real sample may mix them at random. The conductivity is the ordered model's. Scattering by disorder is left out, so the disordered alloy's may be several times lower, above all where it mixes unlike masses.", "The conductivity is a mean over directions, for the perfect lattice as it is at 0 K, whether or not that survives to this temperature.", "Across weak bonds the value is the least sure: in three layered crystals, other random supercells moved it by 11 to 24%, and the ratio of the best direction to the worst by up to 37%.", "The strongest bonds set the cubic forces' share, which says little of a loosely held atom.", "The carriers' medians are weighted by the heat that each mode carries, and that of the free path needn't be the product of the other two. These medians follow whichever modes still carry the heat, so more scattering can raise them.", "The carriers' speed along a direction is only its part that way, and the figures that name no direction are of the mean.", "Branches are counted from the lowest at each wavevector.", "The phonons' mesh has 3,757 wavevectors, and a listed mode's share of the heat is that of all its equivalent wavevectors together. The modes nearest Γ also stand for the longer waves that the mesh misses, so their shares, and those of the lowest frequencies, depend on the mesh. The four-phonon rates are sampled at random, so the lifetime and share of a mode that is scattered mostly that way can be far off.", "Tunnelling between branches is in the conductivity, and is left out of the shares of the heat and of the medians.", "The grains' walls are taken to scatter every phonon. The values by axis within one grain include tunnelling.", "The heat capacity and the diffusivity too are the vibrations' alone.", "Wavevectors q are in the reciprocal axes of the conventional cell.", "The remaining notes are on the crystal's structure and ground state.", "In square sheets of Fe in tetrahedra, r²SCAN gives moments that are too large, and often a gap. Real crystals with such sheets are mostly metals, with smaller moments or, as in FeSe and LiFeAs, no magnetic order.", "r²SCAN+rVV10 can choose the wrong magnetic order, or give one to a crystal that really has none."], "caution": "Some of these results are doubtful; see the notes after them.", "structure": {"cell": {"a": 3.865, "c": 5.262}, "sites": [["Fe", "2c", 0.5, 0, 0], ["Se", "1a", 0, 0, 0.277], ["S", "1b", 0.5, 0.5, 0.7658]], "relaxed_in": "r²SCAN+rVV10", "starting_structure": "a calculated one from the Open Quantum Materials Database"}, "values": {"conductivity_W_per_m_K": 6.5, "conductivity_by_axis_W_per_m_K": {"a": 8.9, "b": 8.9, "c": 1.6}, "isotopically_pure_conductivity_W_per_m_K": 6.5, "conductivity_in_100_nm_grains_W_per_m_K": 4.2, "conductivity_by_axis_within_one_100_nm_grain_W_per_m_K": {"a": 5.9, "b": 5.9, "c": 0.81}, "frequency_below_which_heat_is_carried_in_100_nm_grains_cm-1": {"50%": 56, "90%": 152}, "percent_of_heat_by_the_lowest_three_branches_in_100_nm_grains": 85, "lattice_thermal_diffusivity_mm2_per_s": 3.3, "isochoric_heat_capacity_MJ_per_m3_K": 1.93, "heat_carriers": {"median_free_path_nm": 41, "median_speed_km_per_s": 2.1, "median_lifetime_ps": 17, "percent_of_heat_capacity_that_carries_half_the_heat": 2.0}, "heat_carriers_along_the_best_direction": {"median_speed_km_per_s": 1.9, "median_lifetime_ps": 15, "percent_of_heat_capacity_that_carries_half_the_heat": 1.4}, "heat_carriers_along_the_worst_direction": {"median_speed_km_per_s": 1.1, "median_lifetime_ps": 40, "percent_of_heat_capacity_that_carries_half_the_heat": 0.22}, "frequency_below_which_heat_is_carried_cm-1": {"50%": 47, "90%": 121}, "percent_of_heat_by_frequency_cm-1": {"0 to 20": 10, "20 to 40": 31, "40 to 60": 26, "60 to 80": 16, "80 to 100": 5, "100 to 120": 3, "120 to 140": 2, "140 to 160": 2, "160 to 180": 1, "over 180": 5}, "percent_of_heat_by_branch": {"1": 24, "2": 26, "3": 40, "4": 3, "5": 2, "6": 0, "7 to 12": 5}, "modes_that_carry_the_most_heat": [{"branch": 3, "at": "q = (1/17, 0, 0)", "equivalent_wavevectors": 4, "frequency_cm-1": 20, "speed_km_per_s": 3.9, "lifetime_ps": 150, "percent_of_heat": 4.0}, {"branch": 3, "at": "q = (1/17, 0, 1/13)", "equivalent_wavevectors": 8, "frequency_cm-1": 24, "speed_km_per_s": 3.5, "lifetime_ps": 95, "percent_of_heat": 3.5}, {"branch": 2, "at": "q = (1/17, 0, 0)", "equivalent_wavevectors": 4, "frequency_cm-1": 15, "speed_km_per_s": 3.0, "lifetime_ps": 110, "percent_of_heat": 1.8}, {"branch": 3, "at": "q = (1/17, 1/17, 1/13)", "equivalent_wavevectors": 8, "frequency_cm-1": 35, "speed_km_per_s": 4.3, "lifetime_ps": 35, "percent_of_heat": 1.8}, {"branch": 3, "at": "q = (2/17, 1/17, 1/13)", "equivalent_wavevectors": 16, "frequency_cm-1": 51, "speed_km_per_s": 4.2, "lifetime_ps": 22, "percent_of_heat": 1.7}, {"branch": 3, "at": "q = (0, 0, 1/13)", "equivalent_wavevectors": 2, "frequency_cm-1": 12, "speed_km_per_s": 2.5, "lifetime_ps": 310, "percent_of_heat": 1.6}, {"branch": 2, "at": "q = (1/17, 0, 1/13)", "equivalent_wavevectors": 8, "frequency_cm-1": 17, "speed_km_per_s": 2.8, "lifetime_ps": 63, "percent_of_heat": 1.4}, {"branch": 3, "at": "q = (1/17, 1/17, 0)", "equivalent_wavevectors": 4, "frequency_cm-1": 34, "speed_km_per_s": 4.6, "lifetime_ps": 42, "percent_of_heat": 1.3}], "heat_capacity_weighted_anharmonic_linewidth_percent_of_frequency": 1.4, "cubic_forces_at_classical_thermal_displacements_percent_of_harmonic": 21, "four_phonon_percent_of_heat_carrying_phonons_scattering": 32, "tunnelling_percent_of_conductivity": 1}, "ground_state": {"method": "r²SCAN+rVV10", "program": "dft", "energy_above_hull_meV_per_atom": 0, "magnetic_order": "antiferromagnetic"}, "notes_on_the_results": {"notes": ["The force constants were fitted to the forces in 90 randomly displaced supercells, without the long-range forces of Born charges, which couldn't be calculated.", "The forces are those of the antiferromagnetic state that was calculated, at 0 K. Its spins then have less symmetry than the crystal, so the fit averages the force constants over their domains, and misses the harmonic forces by 9.9%. Heat that the spins carry is left out, and so is their scattering of phonons. That scattering would lower the lattice's part, above all where the spins are disordered. In our test at 300 K, MnF₂, MnO and MnTe, and NiO and Fe₂O₃ with a U, came out at 0.7 to 1.4 times their measured conductivities, but Cr₂O₃ at 3.4 times.", "The conductivity would be 65% higher without four-phonon scattering, and 7% lower in the relaxation-time approximation. The rise without four-phonon scattering is more than those collisions' share suggests, partly since it rests on modes with little other scattering, which are sampled coarsely.", "Our own correction for the longest sound waves, which phono3py's mesh samples poorly, gives 8% of the conductivity.", "By the fitted force constants, the lowest optical mode at Γ is 133 cm⁻¹, moving the atoms mostly perpendicular to c, with 45% of its kinetic energy on Fe, 33% on Se and 22% on S; and the lowest mode of the waves that double the cell, at Z, is 33 cm⁻¹, moving the atoms mostly perpendicular to c, with 51% of its kinetic energy on Fe, 35% on Se and 14% on S. Under 40 cm⁻¹ the fit can be off by tens of cm⁻¹, and can hide a weak instability. A mode can be low because its atoms are heavy, so these shares needn't show which atom is held most loosely.", "A separate calculation of its harmonic spectrum, by frozen waves, found no imaginary mode at its own wavevectors.", "The remaining notes are on the crystal's structure and ground state.", "In its magnetic order, a distortion strains the crystal by up to 2.3%, which is averaged out in the structure that is given."]}, "run_times": {"this_property": ["Drawing of randomly displaced supercells: 1 s on 4 vCPUs (AMD EPYC).", "r²SCAN+rVV10 single point, 94 runs (spin-polarised): from 10 s (24 atoms, 18 k-points) to 52 s (40 atoms, 24 k-points) on 16 vCPUs (AMD EPYC), summing to 35 min.", "PBEsol+U single point (8 atoms, 72 k-points, spin-polarised): 9 s on 4 vCPUs (AMD EPYC).", "PBEsol+U relaxation (8 atoms, 72 k-points, spin-polarised, 8 steps): 18 s on 4 vCPUs (AMD EPYC).", "PBEsol+U relaxation (8 atoms, 245 k-points, spin-polarised, 2 steps): 6 s on 16 vCPUs (AMD EPYC).", "PBEsol+U single point with band energies (8 atoms, 245 k-points, bands at 143 k-points, spin-polarised): 19 s on 16 vCPUs (AMD EPYC).", "PBEsol+U single point with band energies, 2 runs (8 atoms, 245 k-points, spin-polarised): 19 s (bands at 11 k-points) and 22 s (bands at 28 k-points) on 4 vCPUs (AMD EPYC).", "PBEsol+U DFPT permittivity and Born charges with their ground state (8 atoms, 128 k-points, 128-point k-mesh for the field's response in a reduced basis, 960-point k-mesh for the sum of the electric susceptibility, spin-polarised): 3.4 min on 16 vCPUs (AMD EPYC).", "PBEsol+U DFPT permittivity and Born charges with their ground state (8 atoms, 600 k-points, 600-point k-mesh for the field's response in a reduced basis, 840-point k-mesh for the sum of the electric susceptibility, spin-polarised): 9.1 min on 32 vCPUs (AMD EPYC).", "phono3py and FourPhonon, phonon Boltzmann transport with three-phonon scattering and randomly sampled four-phonon processes, after a fit of force constants to given forces (4 atoms, 3,757 three-phonon q-points): 2.4 min on 16 vCPUs (AMD EPYC).", "Together these used 16 vCPU-hours."]}}